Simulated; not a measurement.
{"formula": "AlAs", "space_group": "F-43m", "property": "Seebeck coefficient against doping and temperature", "of": {"carriers": "holes"}, "method": {"name": "Boltzmann equation at a constant relaxation time, on r²SCAN's bands with spin–orbit coupling", "program": "The DFT code and BoltzTraP2 26.3.1", "known_error": "In our only tests with gaps over 1 eV in r²SCAN, on three oxides and TiCoSb, whose gaps reach 2.2 eV, it fell short of all 14 measured coefficients, typically by a third."}, "notes": ["BoltzTraP2 interpolated the bands from 156 k-points that symmetry leaves distinct, and misses further points near the edges by about 1 meV.", "Each mass is that of one parabolic band with as many holes and the same conductivity or Seebeck coefficient.", "While one sign of carrier conducts, the coefficient depends on how the relaxation time changes with energy, and not on its length. The second set of values has scattering in proportion to the density of states, which in doped crystals missed measurements by more, nearly always falling short, and sometimes had the wrong sign.", "Doping only moves the Fermi level in the static crystal's bands, which is crude at 10²¹ per cm³. Phonon drag and polarons are left out, and whether the crystal can be so doped or so heated isn't calculated.", "The remaining notes are on the crystal's structure and ground state.", "The gap in r²SCAN is typically 20 to 30% too narrow, by our tests."], "caution": "Some of these results are doubtful; see the notes after them.", "values": {"net_doping_per_cm3": [1e+18, 1e+19, 1e+20, 1e+21], "seebeck_coefficient_microvolt_per_K": {"300 K": [499, 305, 140, 52], "600 K": [616, 419, 234, 99], "900 K": [687, 490, 298, 138]}, "seebeck_coefficient_with_scattering_by_density_of_states_microvolt_per_K": {"300 K": [427, 235, 82, 26], "600 K": [534, 338, 158, 55], "900 K": [602, 405, 217, 83]}, "conductivity_over_relaxation_time_1e18_per_ohm_m_s": {"300 K": [0.047, 0.47, 4.5, 40], "600 K": [0.044, 0.44, 4.3, 40], "900 K": [0.042, 0.42, 4.2, 40]}, "undoped_seebeck_coefficient_microvolt_per_K": {"900 K": -307}, "undoped_seebeck_coefficient_with_scattering_by_density_of_states_microvolt_per_K": {"900 K": -618}, "undoped_conductivity_over_relaxation_time_1e18_per_ohm_m_s": {"900 K": 0.00024}, "undoped_carriers_of_each_sign_per_cm3": {"900 K": 2000000000000000.0}, "fermi_level_below_the_valence_band_top_eV": {"300 K": [-0.08, -0.02, 0.07, 0.26], "600 K": [-0.23, -0.11, 0.03, 0.25], "900 K": [-0.4, -0.22, -0.03, 0.23]}, "conductivity_mass_in_electron_masses": {"300 K": [0.59, 0.6, 0.63, 0.7], "600 K": [0.64, 0.64, 0.65, 0.7], "900 K": [0.67, 0.67, 0.67, 0.7]}, "seebeck_mass_in_electron_masses": {"300 K": [1.0, 1.1, 1.2, 1.7], "600 K": [1.3, 1.3, 1.4, 1.8], "900 K": [1.5, 1.5, 1.5, 1.8]}, "highest_power_factor_over_relaxation_time_1e10_W_per_m_K2_s": {"300 K": 11, "600 K": 40, "900 K": 77}, "doping_at_that_power_factor_per_cm3": {"300 K": 1e+21, "600 K": 1e+21, "900 K": 1e+21}, "seebeck_coefficient_at_that_power_factor_microvolt_per_K": {"300 K": 52, "600 K": 99, "900 K": 138}, "with_a_coefficient_of_at_least_100_microvolt_per_K": {"highest_power_factor_over_relaxation_time_1e10_W_per_m_K2_s": {"300 K": 9.6, "600 K": 39}, "doping_at_that_power_factor_per_cm3": {"300 K": 2e+20, "600 K": 1e+21}, "seebeck_coefficient_at_that_power_factor_microvolt_per_K": {"300 K": 101, "600 K": 100}}, "gap_of_these_bands_eV": 1.72}, "structure": {"cell": {"a": 5.678}, "sites": [["Al", "4a", 0, 0, 0], ["As", "4c", 0.25, 0.25, 0.25]], "relaxed_in": "r²SCAN", "starting_structure": "a measured one from the Crystallography Open Database"}, "ground_state": {"method": "r²SCAN", "program": "dft", "energy_above_hull_meV_per_atom": 0, "magnetic_order": "none"}, "notes_on_the_results": {"notes": ["The bands have a gap of 1.72 eV, against a gap of 1.81 eV without spin–orbit coupling.", "Within 0.3 eV of their top, the valence bands have maxima at Γ (one valley, shared by 2 bands) and at Γ (one valley, 0.29 eV lower).", "The undoped values hang on the gap, and the coefficient above all on the assumption that electrons and holes have the same relaxation time. At 900 K they hold only for a perfect crystal, since a real one's defects can outnumber so few carriers. At 900 K the coefficient can be tens of μV/K off, since the sums count no state over 18 kT from the Fermi level. At 300 and 600 K the gap is too wide for the sums to give them.", "The highest power factor is sought among the dopings of 10¹⁷ to 10²¹ per cm³ that give the coefficient the carriers' own sign, and leave the Fermi level within 0.5 eV of the gap. At 300, 600 and 900 K it is still rising at one of those limits. At 300 and 600 K its coefficient is under 100 μV/K in size, so the carriers' own conduction of heat would leave a poor thermoelectric."]}, "run_times": {"this_property": ["r²SCAN+SOC single point with band energies, 4 runs (2 atoms, 6×6×6 k-mesh): from 4 s (bands at 2 k-points) to 7 s (bands at 60 k-points) on 4 vCPUs, summing to 23 s.", "BoltzTraP2, band interpolation and Boltzmann transport (2 atoms, 10 bands, 156 irreducible k-points): 19 s on 4 vCPUs (AMD EPYC).", "BoltzTraP2, band interpolation and search for valleys (2 atoms, 10 bands, 156 irreducible k-points): 33 s on 4 vCPUs (AMD EPYC).", "Together these used 5.0 vCPU-minutes."]}}